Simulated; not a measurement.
{"formula": "Rh2TaGa", "space_group": "I4/mmm", "property": "plasma frequency and Fermi velocity", "method": {"name": "r²SCAN", "program": "The DFT code and BoltzTraP2 26.3.1", "known_error": "In our tests on 28 metals, its plasma frequencies missed the measured ones by 13% in the median and were mostly too high, most of all in the magnets Fe and FeSn, at 1.7 and 2.6 times the measured."}, "notes": ["BoltzTraP2 interpolated the bands from 851 irreducible k-points. The sums over the Fermi surface are at 300 K, without spin–orbit coupling. The plasma frequency is Drude's, unscreened. All electrons are taken to have one mean free path λ, which isn't calculated. Correlations that make electrons heavier are left out."], "values": {"plasma_frequency_eV": 3.0, "rms_fermi_velocity_1e5_m_per_s": 4.16, "resistivity_times_mean_free_path_1e-16_ohm_m2": 28.2, "lowest_plasma_frequency_eV": 1.87, "highest_plasma_frequency_eV": 4.47, "resistivity_times_mean_free_path_along_best_axis_1e-16_ohm_m2": 14.8, "resistivity_times_mean_free_path_along_worst_axis_1e-16_ohm_m2": 51.3}, "structure": {"cell": {"a": 4.004, "c": 7.315}, "sites": [["Rh", "4d", 0, 0.5, 0.25], ["Ta", "2a", 0, 0, 0], ["Ga", "2b", 0, 0, 0.5]], "relaxed_in": "r²SCAN", "starting_structure": "a calculated one from the Open Quantum Materials Database"}, "ground_state": {"method": "r²SCAN", "program": "dft", "energy_above_hull_meV_per_atom": 0, "magnetic_order": "none"}, "notes_on_the_results": {"notes": ["The plasma frequency is 1.87 eV in the ab plane and 4.47 along c, with a root mean square of 3.00. On their own k-mesh, these sums have 0.29 states per eV and atom at the Fermi level.", "The resistivity times λ is 51.3 × 10⁻¹⁶ Ω m² in the ab plane and 14.8 along c, with a harmonic mean of 28.2."]}, "run_times": {"this_property": ["r²SCAN single point with band energies, 5 runs (4 atoms, 800 k-points): from 11 s (bands at 163 k-points) to 19 s (bands at 851 k-points) on 4 vCPUs (AMD EPYC), summing to 67 s.", "BoltzTraP2, band interpolation and Boltzmann transport, 3 runs (4 atoms, 4 bands): from 8 s (163 irreducible k-points) to 11 s (851 irreducible k-points) on 4 vCPUs (AMD EPYC), summing to 27 s.", "Together these used 6.3 vCPU-minutes."]}}